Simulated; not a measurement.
{"formula": "C7H7NO4", "space_group": "Pna2_1", "property": "spin–orbit splittings at the band edges", "method": {"name": "r²SCAN with spin–orbit coupling", "program": "dft", "known_error": "In our tests on 11 semiconductors with no atom heavier than tellurium, r²SCAN's split-off energies were typically 5% under the measured ones (in Carrier and Wei, arXiv:cond-mat/0403409), while its gaps are usually too narrow, and its spin splittings have had only one test against measurement (Sakano et al., arXiv:1205.3005)."}, "notes": ["The bands, and so the gap, were made self-consistent with spin–orbit coupling, with no atom moved.", "The remaining notes are on the crystal's structure and ground state.", "In a crystal of molecules, the gap in r²SCAN+rVV10 was typically 35 to 45% narrower than by G₀W₀ in our tests."], "structure": {"cell": {"a": 13.887, "b": 13.022, "c": 3.87}, "sites": [["C", "4a", 0.0119, 0.1326, 0], ["C", "4a", 0.0198, 0.6598, 0.378], ["C", "4a", 0.0687, 0.8194, 0.6346], ["C", "4a", 0.0648, 0.2954, 0.7507], ["C", "4a", 0.0787, 0.1905, 0.8141], ["C", "4a", 0.085, 0.7156, 0.5737], ["C", "4a", 0.1944, 0.4127, 0.7277], ["H", "4a", -0.0053, 0.5343, 0.1274], ["H", "4a", 0.0253, 0.0518, 0.0416], ["H", "4a", 0.1193, 0.8631, 0.7883], ["H", "4a", 0.1485, 0.6776, 0.6744], ["H", "4a", 0.1614, 0.4623, 0.9218], ["H", "4a", 0.2301, 0.4591, 0.532], ["H", "4a", 0.2455, 0.3605, 0.8495], ["O", "4a", 0.039, 0.5598, 0.3062], ["O", "4a", 0.1216, 0.3542, 0.5457], ["O", "4a", 0.1539, 0.0438, 0.6249], ["O", "4a", 0.2332, 0.1866, 0.5949], ["N", "4a", 0.1609, 0.1372, 0.6693]], "relaxed_in": "r²SCAN+rVV10", "starting_structure": "a measured one from the Crystallography Open Database"}, "values": {"r²SCAN_gap_without_the_coupling_eV": 2.28, "r²SCAN_gap_with_the_coupling_eV": 2.28, "valence_top_at": "Γ", "conduction_bottom_at": "Γ", "valence_spin_splitting_meV": 0, "conduction_spin_splitting_meV": 0, "conduction_spin_splitting_coefficient_α_eV_Å": "under 0.05"}, "ground_state": {"method": "r²SCAN+rVV10", "program": "dft", "energy_above_hull_meV_per_atom": 433, "magnetic_order": "none"}, "notes_on_the_results": {"notes": ["Without the coupling, neither edge is a threefold level that lies clear of the other bands, so no split-off energy is given.", "Spins at the valence edge: the band's two branches lie within 1 meV of each other. At Γ the level is fourfold, or nearly, so no one linear coefficient describes it.", "Spins at the conduction edge: the band's two branches lie within 1 meV of each other. Near Γ they have no splitting that is linear in k, or one with a coefficient under 0.05 eV Å."]}, "run_times": {"this_property": ["r²SCAN single point (76 atoms, 12 k-points): 22 s on 4 vCPUs (AMD EPYC).", "r²SCAN single point (76 atoms, 56 k-points): 37 s on 16 vCPUs (Intel Xeon).", "r²SCAN single point with band energies, 2 runs (76 atoms, 12 k-points): 14 s (bands at 5 k-points) and 99 s (bands at 64 k-points) on 16 vCPUs.", "r²SCAN+SOC single point with band energies (76 atoms, 12 k-points, with a search for the band edges over many further k-points): 5.1 min on 16 vCPUs (Intel Xeon).", "Together these used 2.0 vCPU-hours."]}}